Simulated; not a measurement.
{"formula": "In3GaO6", "space_group": "Ia-3", "property": "lattice thermal conductivity", "of": {"temperature_K": 600}, "method": {"name": "the phonons' Boltzmann equation with three-phonon, four-phonon and isotope scattering, and wave-like tunnelling between branches, on forces from r²SCAN", "program": "The DFT code, phono3py 4.13 and FourPhonon 1.3, with our own scripts for the force constants and the isotopes' scattering", "known_error": "In our test of r²SCAN near 300 K on 7 crystals with such strongly damped phonons, it was typically a factor of 1.4 from the measured value, and mostly too low. Our tests used an earlier version of our scripts."}, "notes": ["The conductivity is the ordered model's. Scattering by disorder is left out, so the disordered alloy's may be several times lower, above all where it mixes unlike masses.", "The conductivity is a mean over directions, for the perfect lattice as it is at 0 K, whether or not that survives to this temperature.", "The force constants were fitted to the forces in 36 randomly displaced supercells, with Born charges found by perturbation theory with r²SCAN.", "The strongest bonds set the cubic forces' share, which says little of a loosely held atom.", "The carriers' medians are weighted by the heat that each mode carries, and that of the free path needn't be the product of the other two. These medians follow whichever modes still carry the heat, so more scattering can raise them.", "Branches are counted from the lowest at each wavevector.", "The phonons' mesh has 125 wavevectors, and a listed mode's share of the heat is that of all its equivalent wavevectors together. The modes nearest Γ also stand for the longer waves that the mesh misses, so their shares, and those of the lowest frequencies, depend on the mesh.", "Tunnelling between branches is in the conductivity, and is left out of the shares of the heat and of the medians. Tunnelling isn't calculated again for any figure in grains, with one isotope or without four-phonon scattering.", "The grains' walls are taken to scatter every phonon.", "Wavevectors q are in the reciprocal axes of the conventional cell.", "The remaining notes are on the crystal's structure and ground state.", "The gap of an oxide of Zn, Cd, In or tetravalent Sn in r²SCAN is often half the real one."], "caution": "Some of these results are doubtful; see the notes after them.", "structure": {"cell": {"a": 9.935}, "sites": [["In", "24d", 0.2864, 0, 0.25], ["Ga", "8a", 0, 0, 0], ["O", "48e", 0.0868, 0.1331, 0.6291]], "relaxed_in": "r²SCAN", "starting_structure": "an ordered model of a disordered alloy, made by putting other elements into a structure from the Materials Project or the Crystallography Open Database and relaxing it with the learned potential PET-OMat"}, "values": {"conductivity_W_per_m_K": 4.1, "isotopically_pure_conductivity_W_per_m_K": 4.1, "conductivity_in_100_nm_grains_W_per_m_K": 3.2, "lattice_thermal_diffusivity_mm2_per_s": 1.3, "isochoric_heat_capacity_MJ_per_m3_K": 3.16, "heat_carriers": {"median_free_path_nm": 31, "median_speed_km_per_s": 3.1, "median_lifetime_ps": 8.5, "percent_of_heat_capacity_that_carries_half_the_heat": 0.51}, "frequency_below_which_heat_is_carried_cm-1": {"50%": 56, "90%": 134}, "percent_of_heat_by_frequency_cm-1": {"0 to 50": 30, "50 to 75": 39, "75 to 100": 17, "100 to 125": 3, "125 to 150": 3, "150 to 175": 2, "175 to 200": 1, "200 to 225": 1, "over 225": 5}, "percent_of_heat_by_branch": {"1": 23, "2": 32, "3": 23, "4": 3, "5": 4, "6": 1, "7 to 120": 15}, "modes_that_carry_the_most_heat": [{"branch": 2, "at": "q = (1/5, 1/5, 0)", "equivalent_wavevectors": 12, "frequency_cm-1": 31, "speed_km_per_s": 3.2, "lifetime_ps": 35, "percent_of_heat": 16.5}, {"branch": 3, "at": "q = (1/5, 1/5, 0)", "equivalent_wavevectors": 12, "frequency_cm-1": 59, "speed_km_per_s": 5.9, "lifetime_ps": 9.5, "percent_of_heat": 15.7}, {"branch": 1, "at": "q = (1/5, 1/5, 0)", "equivalent_wavevectors": 12, "frequency_cm-1": 31, "speed_km_per_s": 3.2, "lifetime_ps": 20, "percent_of_heat": 9.8}, {"branch": 2, "at": "q = (2/5, 1/5, 1/5)", "equivalent_wavevectors": 24, "frequency_cm-1": 53, "speed_km_per_s": 3.1, "lifetime_ps": 10, "percent_of_heat": 6.8}, {"branch": 1, "at": "q = (2/5, 1/5, 1/5)", "equivalent_wavevectors": 24, "frequency_cm-1": 51, "speed_km_per_s": 2.8, "lifetime_ps": 8.0, "percent_of_heat": 4.5}, {"branch": 3, "at": "q = (2/5, 0, 0)", "equivalent_wavevectors": 6, "frequency_cm-1": 83, "speed_km_per_s": 5.9, "lifetime_ps": 6.5, "percent_of_heat": 4.3}, {"branch": 5, "at": "q = (2/5, 1/5, 1/5)", "equivalent_wavevectors": 24, "frequency_cm-1": 98, "speed_km_per_s": 4.1, "lifetime_ps": 3.1, "percent_of_heat": 3.6}, {"branch": 1, "at": "q = (2/5, 2/5, 0)", "equivalent_wavevectors": 12, "frequency_cm-1": 60, "speed_km_per_s": 2.9, "lifetime_ps": 10, "percent_of_heat": 2.7}], "heat_capacity_weighted_anharmonic_linewidth_percent_of_frequency": 5.2, "cubic_forces_at_classical_thermal_displacements_percent_of_harmonic": 21, "four_phonon_percent_of_heat_carrying_phonons_scattering": 7, "tunnelling_percent_of_conductivity": 24}, "ground_state": {"method": "r²SCAN", "program": "dft", "energy_above_hull_meV_per_atom": 39, "magnetic_order": "none"}, "notes_on_the_results": {"notes": ["The isotopes' scattering is by Tamura's formula, with each atom's density of modes from our own sum over 8,333 wavevectors, in place of phono3py's widths. The Boltzmann equation's time includes two further solutions that were made as checks.", "The conductivity may not be converged, since the mesh of phonons has only 125 wavevectors.", "The conductivity would be 5% higher without four-phonon scattering, and unchanged in the relaxation-time approximation.", "Our own correction for the longest sound waves, which phono3py's mesh samples poorly, gives 16% of the conductivity.", "At 600 K its phonons are strongly damped. Heat then also shifts their frequencies, which is left out, and can change the value by a third or more.", "A separate calculation of its harmonic spectrum, by frozen waves, found no imaginary mode at its own wavevectors.", "The remaining notes are on the crystal's structure and ground state.", "Another structure of this formula, one from Alexandria in space group R-3, lies 19 meV per atom below the crystal."]}, "run_times": {"this_property": ["Drawing of randomly displaced supercells: 4 s on 4 vCPUs (AMD EPYC).", "r²SCAN single point, 40 runs: from 13 s (120 atoms, 4 k-points) to 1.8 min (200 atoms, 9 k-points) on 16 vCPUs (AMD EPYC), summing to 26 min.", "r²SCAN DFPT permittivity and Born charges with their ground state (40 atoms, 32 k-points, 32-point k-mesh for the density and further k-points of its own for the field's response): 74 s on 16 vCPUs (AMD EPYC).", "phono3py and FourPhonon, phonon Boltzmann transport with three-phonon scattering and randomly sampled four-phonon processes, after a fit of force constants to given forces (40 atoms, 125 three-phonon q-points): 4.3 min on 16 vCPUs (AMD EPYC).", "Together these used 8.3 vCPU-hours."]}}